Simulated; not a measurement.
{"formula": "BaAuZn2", "space_group": "R3m", "property": "optical response and colour of a metal", "method": {"name": "r²SCAN", "program": "dft", "known_error": "In our tests on 21 metals, its reflectance near 633 nm missed the measured one by 4 percentage points in the median, but by 19 to 28 in copper, TiN and AuAl₂, and in an earlier test by 38 in VN."}, "notes": ["The spectrum is that of independent particles, without local fields or spin–orbit coupling. The free electrons' damping isn't calculated, but taken as 0.1 eV. The transitions between bands are smeared by 0.1 eV, and their lifetimes, which would smooth peaks and dips, are left out.", "A reflectance is a flat surface's at normal incidence, and the colour is that of its mirror reflection in daylight. They and ε are means over polarisations. The film is free-standing and has that mean ε, and the sunlight is AM1.5G. The sphere is far smaller than the wavelength, and a value for a range is a mean over photon energy. The dip is the lowest clear local minimum from 390 to 750 nm, and its place is only rough.", "r²SCAN puts the filled d bands of Au too high, so any transitions from them begin too low, in a true metal by some tenths of an eV.", "The lowest plasmon is taken as the first energy at which ε₁ rises through zero with an ε₂ under 2, or under 5 if that zero is sharp. The strongest peak of energy loss can lie far higher."], "structure": {"cell": {"a": 4.497, "c": 17.327}, "sites": [["Ba", "3a", 0, 0, 0], ["Au", "3a", 0, 0, 0.1938], ["Zn", "3a", 0, 0, 0.5071], ["Zn", "3a", 0, 0, 0.8098]], "relaxed_in": "r²SCAN", "starting_structure": "a calculated one from the Alexandria database"}, "values": {"unscreened_plasma_energy_of_free_electrons_eV": 5.03, "least_unscreened_plasma_energy_over_polarisations_eV": 2.8, "polarisation_of_plasmon_and_onset": "across c", "lowest_plasmon_eV": 7.57, "interband_onset_eV": null, "reflectance_percent": {"450 nm": 37, "550 nm": 62, "633 nm": 64, "650 nm": 64}, "permittivity_at_633_nm": {"ε1": -9.7, "ε2": 10}, "dip_in_reflectance": {"wavelength_nm": 420, "reflectance_percent": 26}, "interband_ε2": {"0.5 eV": 54, "0.75 eV": 42, "1 eV": 24, "1.25 eV": 15, "1.5 eV": 11, "2 eV": 9.0, "3 eV": 5.1, "5 eV": 4.2}, "plasmonic_quality_−ε1/ε2_at_633_nm": 0.96, "colour_CIELAB": {"L*": 83, "a*": -6, "b*": 23, "C*": 24}, "sunlight_absorbed_by_an_opaque_piece_percent": 37, "daylight_through_a_10_nm_film_percent": 48, "width_of_hyperbolic_range_eV": 0.0, "absorption_of_a_small_sphere_in_water_um2_per_um3": {"400 to 700 nm": 32, "700 to 1350 nm": 6.5}, "mean_interband_ε2_from_800_to_2500_nm": 27}, "ground_state": {"method": "r²SCAN", "program": "dft", "energy_above_hull_meV_per_atom": 53, "magnetic_order": "none"}, "notes_on_the_results": {"notes": ["The free electrons' plasma energy is 5.03 eV (5.8 across c and 2.8 along c). The plasmon is given for light polarised across c, where the crystal conducts best. That polarisation's ε₁ first rises through zero at 2.92 eV, but with an ε₂ of 4.5 that is too damped to count as a plasmon. With such a loss a zero counts only if its width is under a fifth of its energy, and this one's width is 0.63 eV. The lowest zero that is sharp, or has little loss, is the plasmon at 7.57 eV. By axis, the lowest plasmons are: 7.57 eV (a zero at 2.92 eV is too damped) across c and none under 8 eV (a zero at 1.48 eV is too damped) along c.", "Up to 8 eV, the mean ε₂ of the transitions between bands has a local peak of 8.7 at 3.4 eV. For light polarised across c, the ε₂ of the transitions between bands is already over 1 at 0.3 eV, the lowest energy that is looked at, so no onset is given. A clear window, in which it stays under 1 just above the plasmon, is looked for only where the plasmon lies under 5 eV.", "At 633 nm, by axis, ε is −14 + 11i across c and −0.47 + 9.4i along c. Depending on the polarisation, it reflects 75% across c and 42% along c, a contrast of 33 points.", "Between 0.5 and 5 eV, a small sphere of it in water absorbs with its most prominent peak at 2.67 eV, where its cross-section for each volume is 60 μm² per μm³ and ε is −3.4 + 3.8i for the polarisation that absorbs most. By 5 eV that cross-section has risen further, to 89. The sphere's plasmon needs ε₁ near −3.5 and a small ε₂.", "From 3.26 eV to 5.95 eV, ε₁ is negative for one polarisation and positive for another, and that is the widest of several such stretches. But to count as hyperbolic it has to be larger in size than ε₂ in both, and no such range is 0.05 eV wide. Within that stretch it comes nearest at 5.64 eV, where ε is −1.8 + 3.3i across c and 2.5 + 4.6i along c."]}, "run_times": {"this_property": ["r²SCAN single point with independent-particle optics (4 atoms, 675 k-points, 61 bands, k·p interpolation between the k-points): 61 s on 4 vCPUs (Intel Xeon)."]}}